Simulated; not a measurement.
{"formula": "KTaO3", "space_group": "Pm-3m", "property": "spin–orbit splittings at the band edges", "method": {"name": "r²SCAN with spin–orbit coupling", "program": "dft", "known_error": "In our tests on 11 semiconductors with no atom heavier than tellurium, r²SCAN's split-off energies were typically 5% under the measured ones (in Carrier and Wei, arXiv:cond-mat/0403409), while its gaps are usually too narrow, and its spin splittings have had only one test against measurement (Sakano et al., arXiv:1205.3005)."}, "notes": ["The bands, and so the gap, were made self-consistent with spin–orbit coupling, with no atom moved.", "The crystal has an inversion, which with time reversal keeps every level twofold, so no band's spins are split.", "The remaining notes are on the crystal's structure and ground state.", "The gap in r²SCAN is typically 20 to 30% too narrow, by our tests.", "With spin–orbit coupling a gap in r²SCAN is usually too narrow, so it needn't be nearer the real one than the gap without."], "caution": "The crystal's structure or ground state is in some doubt; see the notes after the results.", "structure": {"cell": {"a": 3.99}, "sites": [["K", "1a", 0, 0, 0], ["Ta", "1b", 0.5, 0.5, 0.5], ["O", "3c", 0, 0.5, 0.5]], "relaxed_in": "r²SCAN", "starting_structure": "a measured one from the Crystallography Open Database"}, "values": {"r²SCAN_gap_without_the_coupling_eV": 2.62, "r²SCAN_gap_with_the_coupling_eV": 2.48, "valence_top_at": "R", "conduction_bottom_at": "Γ", "valence_split_off_energy_eV": 0.018, "valence_spin_splitting_meV": 0, "valence_spin_splitting_coefficient_α_eV_Å": 0, "conduction_split_off_energy_eV": 0.44, "conduction_spin_splitting_meV": 0, "conduction_spin_splitting_coefficient_α_eV_Å": 0}, "measured": ["The measured band gap is 3.55 eV, an indirect gap, at room temperature, by spectroscopic ellipsometry, on a bulk crystal, taken here to be of the form with space group Pm-3m (Tyunina et al., Science and Technology of Advanced Materials, 2015).", "A measured gap includes the effects of vibrations and of spin–orbit coupling, which usually narrow it, and an optical one is lower again by the exciton's binding. Where the gap is indirect, a value that isn't said to be direct or indirect may be the lowest direct gap.", "Measured: band gap 3.5 eV (perovskite).", "Measured: band gap 3.6 eV (powder, diffuse reflectance absorption spectroscopy).", "Measured: band gap 3.6 eV (perovskite)."], "ground_state": {"method": "r²SCAN", "program": "dft", "energy_above_hull_meV_per_atom": 0, "magnetic_order": "none"}, "notes_on_the_results": {"notes": ["Without the coupling, the valence edge at R is a threefold level. With it, the edge there is fourfold, counting spins, and a twofold level lies 18 meV lower, which is the split-off energy.", "Without the coupling, the conduction edge at Γ is a threefold level. With it, the edge there is fourfold, counting spins, and a twofold level lies 436 meV higher, which is the split-off energy.", "The remaining notes are on the crystal's structure and ground state.", "Learned potentials relaxed some other structures of this formula and put them higher, and DFT didn't calculate them, so one may still be lower."]}, "run_times": {"this_property": ["r²SCAN+SOC single point with band energies (5 atoms, 128 k-points, with a search for the band edges over many further k-points): 7 s on 4 vCPUs (AMD EPYC)."]}}